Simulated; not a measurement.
{"formula": "Ti6N5", "space_group": "C2/m", "property": "optical response and colour of a metal", "method": {"name": "r²SCAN", "program": "dft", "known_error": "In our tests on 21 metals, its reflectance near 633 nm missed the measured one by 4 percentage points in the median, but by 19 to 28 in copper, TiN and AuAl₂, and in an earlier test by 38 in VN."}, "notes": ["The spectrum is that of independent particles, without local fields or spin–orbit coupling. The free electrons' damping isn't calculated, but taken as 0.1 eV. The transitions between bands are smeared by 0.1 eV, and their lifetimes, which would smooth peaks and dips, are left out.", "A reflectance is a flat surface's at normal incidence, and the colour is that of its mirror reflection in daylight. They and ε are means over polarisations. The film is free-standing and has that mean ε, and the sunlight is AM1.5G. The sphere is far smaller than the wavelength, and a value for a range is a mean over photon energy.", "The lowest plasmon is taken as the first energy at which ε₁ rises through zero with an ε₂ under 2, or under 5 if that zero is sharp. The strongest peak of energy loss can lie far higher. Over 8 eV ε₁ often grazes zero, so the plasmon can be many eV wide, and another zero could have counted. Its energy hasn't been tested against measurement."], "structure": {"cell": {"a": 5.183, "b": 8.963, "c": 5.183, "beta": 109.57}, "sites": [["Ti", "4i", 0.2375, 0, 0.7619], ["Ti", "8j", 0.2418, 0.1747, 0.2465], ["N", "2a", 0, 0, 0], ["N", "4g", 0, 0.3343, 0], ["N", "4h", 0, 0.1655, 0.5]], "relaxed_in": "r²SCAN", "starting_structure": "a calculated one, made by putting other elements into a structure from the Materials Project or the Crystallography Open Database and relaxing it with the learned potential PET-OMat"}, "values": {"unscreened_plasma_energy_of_free_electrons_eV": 3.4, "least_unscreened_plasma_energy_over_polarisations_eV": 3.18, "polarisation_of_plasmon_and_onset": "in the direction in which the crystal conducts best", "lowest_plasmon_eV": 12.46, "interband_onset_eV": null, "reflectance_percent": {"450 nm": 62, "550 nm": 68, "633 nm": 71, "650 nm": 71}, "permittivity_at_633_nm": {"ε1": -15, "ε2": 21}, "interband_ε2": {"0.5 eV": 78, "0.75 eV": 60, "1 eV": 55, "1.25 eV": 52, "1.5 eV": 38, "2 eV": 19, "3 eV": 6.7, "5 eV": 5.1}, "plasmonic_quality_−ε1/ε2_at_633_nm": 0.74, "colour_CIELAB": {"L*": 86, "a*": 0, "b*": 6, "C*": 6}, "sunlight_absorbed_by_an_opaque_piece_percent": 33, "daylight_through_a_10_nm_film_percent": 25, "width_of_hyperbolic_range_eV": 0.0, "absorption_of_a_small_sphere_in_water_um2_per_um3": {"400 to 700 nm": 22, "700 to 1350 nm": 3.3}, "mean_interband_ε2_from_800_to_2500_nm": 55}, "ground_state": {"method": "r²SCAN", "program": "dft", "energy_above_hull_meV_per_atom": 0, "magnetic_order": "none"}, "notes_on_the_results": {"notes": ["The free electrons' plasma energy is 3.40 eV (3.5 along b, 3.5 at 51° from a and 3.2 at 31° from c). The plasmon is given for light polarised in the direction in which the crystal conducts best. That polarisation's ε₁ first rises through zero at 3.85 eV, but with an ε₂ of 3.8 that is too damped to count as a plasmon. With such a loss a zero counts only if its width is under a fifth of its energy, and this one's width is 1.13 eV. The lowest zero that is sharp, or has little loss, is the plasmon at 12.46 eV.", "Up to 8 eV, the mean ε₂ of the transitions between bands has a local peak of 8.4 at 5.8 eV. For light polarised in the direction in which the crystal conducts best, the ε₂ of the transitions between bands is already over 1 at 0.3 eV, the lowest energy that is looked at, so no onset is given. A clear window, in which it stays under 1 just above the plasmon, is looked for only where the plasmon lies under 5 eV.", "At 633 nm, depending on the polarisation, the reflectance runs from 69 to 73%, a contrast of 4 points.", "Between 0.5 and 5 eV, a small sphere of it in water absorbs with its most prominent peak at 3.56 eV, where its cross-section for each volume is 69 μm² per μm³ and ε is −1.5 + 4.4i for the polarisation that absorbs most. The sphere's plasmon needs ε₁ near −3.5 and a small ε₂.", "From 0.48 eV to 1.17 eV, ε₁ is negative for one polarisation and positive for another, and that is the widest of several such stretches. But to count as hyperbolic it has to be larger in size than ε₂ in both, and no such range is 0.05 eV wide. Within that stretch it comes nearest at 0.68 eV, where ε is −12 + 72i along b and 15 + 60i at 42° from c."]}, "run_times": {"this_property": ["r²SCAN single point with independent-particle optics (11 atoms, 576 k-points, 69 empty bands): 7.4 min on 16 vCPUs (AMD EPYC)."]}}